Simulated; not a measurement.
{"formula": "TiNiPb", "space_group": "F-43m", "property": "effective masses", "method": {"name": "r²SCAN without spin–orbit coupling or phonons, as the bare bands' conductivity masses, averaged over each edge's carriers at 300 K", "program": "The DFT code and BoltzTraP2 26.3.1", "known_error": "We have no test on the edges of a gap that may lie between d levels, whose masses depend strongly on the functional."}, "notes": ["The distance to the next band is the least at one k-point, among the states within 0.1 eV of the edge.", "Spin–orbit coupling splits a degenerate valence top, and in our tests on nine cubic crystals made the holes' density-of-states mass 1.8 times lighter.", "The remaining notes are on the crystal's structure and ground state.", "Without spin–orbit coupling, the gap in r²SCAN of a compound of Pb, Bi or Po can be far wider than the real one, as it is in PbTe and Bi₂Te₃."], "structure": {"cell": {"a": 6.001}, "sites": [["Ti", "4a", 0, 0, 0], ["Ni", "4c", 0.25, 0.25, 0.25], ["Pb", "4b", 0.5, 0.5, 0.5]], "relaxed_in": "r²SCAN", "starting_structure": "a calculated one from the Alexandria database"}, "values": {"electron_mass_mₑ": 0.86, "electron_density_of_states_mass_mₑ": 2.2, "effective_density_of_conduction_states_at_300_K_per_cm3": 8.2e+19, "conduction_bottom_at": "X", "distance_to_the_next_conduction_band_eV": 0.71, "hole_mass_mₑ": 1.1, "hole_density_of_states_mass_mₑ": 3.3, "effective_density_of_valence_states_at_300_K_per_cm3": 1.5e+20, "valence_top_at": "Γ", "distance_to_the_next_valence_band_eV": 0.0}, "ground_state": {"method": "r²SCAN", "program": "dft", "energy_above_hull_meV_per_atom": 0, "magnetic_order": "none"}, "notes_on_the_results": {"notes": ["Three bands meet at the valence top, to within 5 meV."]}, "run_times": {"this_property": ["r²SCAN single point with band energies, 7 runs (3 atoms, 432 k-points): from 2 s (bands at 1 k-point) to 12 s (bands at 320 k-points) on 4 vCPUs, summing to 46 s.", "BoltzTraP2, band interpolation and Boltzmann transport (3 atoms, 4 bands, 540 irreducible k-points): 44 s on 4 vCPUs (AMD EPYC).", "Together these used 6.0 vCPU-minutes."]}}